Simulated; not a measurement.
{"formula": "Co2FeV3(PO4)6", "space_group": "P1", "property": "refractive index and optical absorption", "method": {"name": "r²SCAN+U by independent particles, moved to HSE06's gap, without excitons, local fields, phonons or spin–orbit coupling", "program": "dft", "known_error": "We have no test on magnets, and in our tests on 54 other crystals with direct gaps over 1.2 eV, it missed the refractive index measured below the gap by 3% on average."}, "notes": ["HSE06 can hold up moments and open a false gap in a compound that is really a metal, as many with one d electron or a mixed valence are.", "The onsets share the error of HSE06's gap. In our tests on 44 magnetic insulators of 3d metals, HSE06 missed the measured gap, mostly an edge of absorption, by 0.7 eV on average, and was usually too wide.", "Coordinates of k are in the reciprocal axes of the conventional cell.", "The remaining notes are on the crystal's structure and ground state.", "In our tests on oxides, the gap in r²SCAN with a U missed measured ones by 0.5 eV on average, and was about as often too wide as too narrow.", "r²SCAN+U can choose the wrong magnetic order, or give one to a crystal that really has none.", "With a U, an order of the d orbitals can distort a crystal far more than it really does."], "caution": "Some of these results are doubtful; see the notes after them.", "values": {"refractive_index_at_long_wavelengths": 1.96, "electronic_permittivity": 3.83, "refractive_index_at_589_nm": 1.67, "refractive_index_at_589_nm_by_polarisation": {"at 20° from c": 1.5, "nearly perpendicular to the ac plane": 1.71, "at 49° from a": 1.8}, "birefringence_at_long_wavelengths": 0.132, "birefringence_at_589_nm": 0.293, "abbe_number": null, "onset_of_direct_absorption_at_1_per_μm_eV": 1.58, "onset_above_band_gap_eV": 0.02, "onset_of_direct_absorption_at_10_per_μm_eV": 1.59, "direct_absorption_at_589_nm_per_μm": 0.8, "efficiency_of_an_ideal_solar_cell_0.5_μm_thick_by_direct_absorption_percent": 19.0}, "structure": {"cell": {"a": 8.396, "b": 8.411, "c": 8.417, "alpha": 60.92, "beta": 60.94, "gamma": 60.93}, "sites": [["Co", "1a", 0, 0, 0], ["Co", "1a", 0.4997, 0.4998, 0.4987], ["Fe", "1a", 0.3571, 0.3569, 0.3563], ["V", "1a", 0.1433, 0.1432, 0.1442], ["V", "1a", 0.6393, 0.6426, 0.6404], ["V", "1a", 0.8562, 0.8559, 0.8563], ["P", "1a", 0.0424, 0.7502, 0.4576], ["P", "1a", 0.2492, 0.5439, 0.9569], ["P", "1a", 0.4563, 0.0434, 0.7502], ["P", "1a", 0.5436, 0.9565, 0.2485], ["P", "1a", 0.7508, 0.4569, 0.044], ["P", "1a", 0.9569, 0.2497, 0.5437], ["O", "1a", 0.0046, 0.1795, 0.3826], ["O", "1a", 0.0612, 0.9142, 0.2594], ["O", "1a", 0.0855, 0.7416, 0.937], ["O", "1a", 0.1133, 0.3138, 0.5089], ["O", "1a", 0.1803, 0.3825, 0.0033], ["O", "1a", 0.239, 0.591, 0.4488], ["O", "1a", 0.2575, 0.0619, 0.914], ["O", "1a", 0.3128, 0.5102, 0.113], ["O", "1a", 0.3823, 0.0037, 0.1776], ["O", "1a", 0.4088, 0.5546, 0.7593], ["O", "1a", 0.4481, 0.2387, 0.5906], ["O", "1a", 0.4919, 0.885, 0.688], ["O", "1a", 0.5072, 0.1139, 0.3116], ["O", "1a", 0.5529, 0.7601, 0.4066], ["O", "1a", 0.5918, 0.447, 0.2407], ["O", "1a", 0.6161, 0.9959, 0.8225], ["O", "1a", 0.6915, 0.4907, 0.8854], ["O", "1a", 0.7418, 0.9389, 0.0847], ["O", "1a", 0.7596, 0.4093, 0.5529], ["O", "1a", 0.8218, 0.6176, 0.9972], ["O", "1a", 0.8836, 0.6892, 0.4917], ["O", "1a", 0.915, 0.2582, 0.0654], ["O", "1a", 0.9384, 0.0856, 0.7411], ["O", "1a", 0.9946, 0.8224, 0.6173]], "relaxed_in": "r²SCAN+U (U = 2.3 eV on Co, 2.5 eV on Fe and 1 eV on V)", "starting_structure": "a calculated one from the Alexandria database"}, "ground_state": {"method": "r²SCAN+U", "program": "dft", "energy_above_hull_meV_per_atom": 12, "magnetic_order": "ferrimagnetic", "kind_of_order_is_decided_in_this_method": false}, "notes_on_the_results": {"notes": ["Every transition is moved up by 1.20 eV, which makes the least direct gap 1.58 eV, as in HSE06. That is also its band gap, to within 0.02 eV.", "The transition across r²SCAN+U's least direct gap, at a point near k = (0.05, 0.43, 0.57), is weak: its Kane energy 2|p|²/m is 0.02 eV, as a mean over polarisations. No transition at that point up to 3.0 eV higher has a mean Kane energy of 1 eV. But absorption is strong just above that gap, so the transition across the least direct gap doesn't describe the edge.", "Up to 9 eV, the mean ε₂, smoothed by 0.1 eV, has 5 peaks, of which the lowest in energy and the most prominent are 2.7 at 1.7 eV, 1.9 at 4.0 eV, 2.4 at 4.9 eV and 1.9 at 7.4 eV.", "Light of 589 nm lies above the direct gap, so the index there is the real part of a complex one, which we haven't tested and which can change fast with the wavelength. The mean index rises by 0.4519 from 656 to 486 nm, for an Abbe number of 1.5, which doesn't count, since the crystal absorbs at or near those wavelengths.", "Sunlight (AM1.5G) offers 26.8 mA/cm² above the band gap of 1.56 eV, of which a film 500 nm thick on a mirror, with no reflection at its front, absorbs 16.4. With only the radiative loss of a perfect absorber with that gap, a film's efficiency would be 19.0%. That is as uncertain as the absorption near the edge.", "The shift exceeds the gap that it corrects, so the strength of the absorption near the edge is uncertain. Where that absorption is strong, the index is uncertain too, even at long wavelengths. In a magnet one shift for all transitions is crude, and those within an ion's own shell, which colour many such crystals, are missing.", "The remaining notes are on the crystal's structure and ground state.", "The crystal's structure is within 0.1 Å of space group R3.", "The crystal's relaxation began in space group R3 with 36 atoms in the primitive cell, and didn't keep that symmetry.", "The magnetic order is undecided, since the lowest states are too close to rank with confidence.", "The gap depends on the order: in r²SCAN+U and on the same k-points, another state, with opposed spins and no net moment, has a gap that is 0.07 eV wider."]}, "run_times": {"this_property": ["HSE06 single point with band energies (36 atoms, 3×3×3 k-mesh, bands at 10 k-points, spin-polarised): 4.1 min on 32 vCPUs (AMD EPYC).", "r²SCAN+U single point with independent-particle optics (36 atoms, 180 k-points, 45-point k-mesh for the optics, 261 bands, k·p interpolation between the k-points, spin-polarised): 6.9 min on 16 vCPUs (AMD EPYC).", "r²SCAN+U single point with independent-particle optics (36 atoms, 180 k-points, 1 k-point for the optics, 71 empty bands, spin-polarised): 17 min on 16 vCPUs (AMD EPYC).", "Together these used 8.7 vCPU-hours."]}}